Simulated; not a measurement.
{"material": "amorphous SiO₂/largely crystalline HfO₂ with an oxide layer of 75% Ti and 25% Bi", "family": "dipole layers between amorphous silica and largely crystalline hafnia", "design": {"dopant": "Ti", "codopant": "Bi", "share": 25}, "added_cations_1e14_per_cm2": {"Bi": 1.81, "Ti": 5.44}, "method": "Learned potentials made this structure. NEP89 quenched the two films, and PET-MAD relaxed them, and then, with every mass set to 25 u, melted the middle of the stack at 5000 K, held it at 3200 K for 4.5 ps, cooled it to 1400 K in 9 ps and then to 100 K, and relaxed it. r²SCAN at 500 eV (PAW, Γ point, dipole correction) then relaxed it for up to 12 steps, towards 0.12 eV/Å. Atoms tagged 0 stayed where the potentials put them, and those tagged 2 moved as one body. The undoped stacks' and crystalline oxides' values were calculated beforehand in the DFT code, with the same PAW files. A threshold shift is the vacuum step of a blank, which is the same stack with a layer of HfO₂, less this stack's.", "check_against_measurements": "This method missed its check: for six elements, differences between mean shifts were 0.32 V off, where 0.25 was allowed and predicting no change gives 0.44. That supports a large change's direction, and not its size. The other quantities are unchecked. No measured shift was compared for Bi. Measured with Ti alone, in other stacks: about +0.25 V for 1 nm of its oxide (Maeng et al., Applied Physics Letters 96, 082905, 2010).", "limits": "There is no silicon channel, gate metal or fixed charge, and the layer was put at the interface by hand. The potentials have no explicit long-range electrostatics. PET-MAD's energies favour large dipoles more than r²SCAN's do, so it probably exaggerates differences between layers. The slab's free faces can set its gap. The melt's height is fixed by an assumed volume for each oxide, which the added thickness mostly repeats.", "note": "This is one small glass. Its step scatters from glass to glass by 0.6 to 1.2 V, depending on the layer, so only the mean of many is a prediction. A state's shares are as the DFT code divides it among the atoms, and another division would give other shares.", "zero_of_the_shifts": "The blank only adds HfO₂ to HfO₂, which should shift nothing, yet its vacuum step lies 0.26 ± 0.05 V from that of the stack with no layer, for an unknown cause. So the zero of these shifts is unsure by about that much, and those from the blank were mostly more negative than the measured ones.", "threshold_shift_of_all_cells_V": {"mean": -0.28, "standard_error": 0.057, "cells": 126, "mean_from_the_stack_with_no_layer": -0.018}, "r2SCAN": {"vacuum_step_hafnia_less_silica_eV": -0.864, "slab_gap_eV": 2.754, "highest_filled_state_shares": {"Si": 0.0, "O": 0.92, "Hf": 0.04, "Ti": 0.04, "Bi": 0.0}, "lowest_empty_state_shares": {"Si": 0.0, "O": 0.21, "Hf": 0.02, "Ti": 0.74, "Bi": 0.03}, "threshold_shift_V": -0.931, "largest_force_left_eV_per_angstrom": 0.097, "dopants": {"Bi": {"effective_coordination_number": 4.16, "oxygen_bond_angstrom": 2.259, "share_of_its_oxygens_on_Si": 0.11, "share_of_its_oxygens_on_Hf": 0.89}, "Ti": {"effective_coordination_number": 4.26, "oxygen_bond_angstrom": 1.856, "share_of_its_oxygens_on_Si": 0.13, "share_of_its_oxygens_on_Hf": 0.74}}, "Si_O_Si_bridges": 45, "oxygens_on_one_Si": 6, "O_O_bonds": 0}, "structure_from_the_learned_potentials": {"cell_angstrom": [10.5, 10.5, 29.0], "elements": "Si O O Si O O Si O O O O O O O O O O O Si Si O Si O O O O Si Si O O Si O O Si Si O Si O Si Si O O O O Si Si O O O O O O O Si Si O O O Si Si Si O O Si O O O Si O O O Si O O O O Hf O O O O Hf O O O O Hf O O O O O O Hf O Hf O O Hf O O O O Hf Hf Hf Hf Hf O Hf Hf Hf Hf O Hf Hf Hf O Hf O O O O Hf O Hf O O O O O O O O O O Hf O O Hf O Hf O O Ti O O Ti Bi O O O O O Bi O O O O O O Ti O Ti Ti O Ti", "tags": "00100110100011011001000010011011101100100111100001101101110010010111010111121121111211222212122221221222112121112122112211122111221212221122211211111111111111111111111", "positions_angstrom": [[9.808, 4.388, 6.073], [6.827, 3.411, 7.867], [9.077, 5.799, 14.674], [0.954, 9.727, 6.521], [6.502, 7.398, 5.525], [5.073, 6.901, 9.858], [2.938, 4.5, 9.307], [2.878, 5.903, 8.429], [8.739, 7.58, 9.839], [0.759, 0.532, 5.535], [5.803, 4.938, 6.077], [9.678, 7.114, 7.528], [2.985, 4.217, 13.917], [3.612, 1.807, 11.613], [9.866, 4.404, 7.688], [3.028, 8.36, 9.244], [9.397, 1.71, 12.2], [4.779, 7.23, 7.362], [6.358, 0.833, 6.509], [6.026, 9.622, 13.088], [8.28, 4.0, 5.679], [10.03, 7.358, 5.965], [0.396, 3.266, 5.58], [7.738, 0.859, 7.407], [6.452, 4.504, 10.236], [0.888, 8.255, 5.839], [6.811, 3.658, 6.27], [10.054, 7.009, 10.638], [2.449, 9.949, 11.311], [4.859, 0.7, 7.225], [0.011, 4.217, 9.135], [3.502, 7.647, 11.701], [4.772, 9.167, 14.042], [3.263, 0.778, 7.659], [5.844, 3.408, 9.174], [5.702, 3.262, 12.398], [3.914, 7.117, 8.705], [10.159, 9.804, 7.543], [5.246, 1.893, 11.615], [6.037, 6.415, 6.72], [4.265, 3.652, 8.686], [1.903, 6.638, 13.401], [5.817, 2.031, 10.08], [1.554, 3.742, 8.949], [5.069, 7.27, 11.44], [0.844, 1.93, 6.385], [7.196, 6.24, 7.878], [6.655, 10.052, 5.528], [10.175, 5.834, 5.399], [1.064, 1.55, 10.774], [10.487, 5.605, 9.981], [2.39, 1.992, 6.948], [0.889, 7.925, 10.724], [2.549, 0.95, 10.728], [7.415, 8.677, 5.922], [9.554, 6.8, 12.168], [9.669, 3.175, 10.029], [3.166, 0.911, 9.248], [9.21, 0.554, 8.054], [8.287, 7.394, 8.297], [9.946, 1.717, 10.684], [6.299, 2.237, 5.664], [8.869, 8.301, 5.277], [2.428, 8.443, 10.759], [10.222, 1.77, 7.585], [0.047, 4.422, 12.942], [5.792, 0.59, 12.389], [6.445, 4.61, 11.861], [7.6, 8.695, 7.564], [9.225, 0.618, 9.691], [2.43, 9.941, 7.189], [9.282, 5.519, 13.099], [2.538, 0.082, 20.004], [2.458, 3.322, 16.58], [6.214, 5.584, 19.979], [6.156, 8.916, 23.711], [8.137, 10.289, 15.832], [6.065, 2.49, 19.412], [2.658, 8.919, 23.713], [9.322, 2.403, 19.721], [0.692, 2.889, 18.18], [3.951, 4.358, 15.731], [3.826, 6.478, 15.461], [4.403, 6.513, 21.709], [2.794, 8.997, 16.168], [5.681, 7.073, 17.71], [4.401, 2.515, 23.285], [9.654, 6.477, 23.67], [0.905, 9.238, 21.9], [2.655, 3.664, 23.723], [8.155, 0.425, 17.906], [6.152, 1.222, 23.656], [5.094, 2.652, 15.964], [2.655, 10.353, 22.18], [0.897, 1.268, 21.7], [6.157, 10.354, 22.183], [4.401, 1.263, 21.699], [7.751, 3.109, 17.402], [9.656, 10.357, 22.186], [9.656, 8.921, 23.718], [9.643, 5.242, 20.075], [4.406, 9.236, 21.894], [7.905, 1.266, 21.704], [4.406, 7.769, 23.29], [0.703, 1.5, 19.644], [9.488, 9.206, 18.551], [0.902, 2.515, 23.29], [0.856, 1.932, 16.373], [6.15, 3.664, 23.713], [0.701, 6.48, 19.609], [8.059, 6.402, 19.463], [9.422, 2.632, 13.955], [7.908, 7.77, 23.29], [7.579, 8.371, 18.902], [6.153, 5.104, 22.189], [2.653, 5.105, 22.195], [4.462, 6.22, 19.264], [7.588, 2.605, 14.541], [0.905, 7.772, 23.295], [9.653, 1.225, 23.66], [8.818, 5.971, 17.526], [9.948, 10.425, 20.046], [0.914, 6.744, 15.855], [9.655, 5.107, 22.196], [7.908, 6.516, 21.708], [2.478, 9.484, 18.263], [5.852, 10.375, 20.003], [6.285, 9.516, 16.507], [7.906, 3.99, 21.903], [7.909, 9.238, 21.898], [2.595, 5.478, 19.947], [2.655, 6.476, 23.666], [0.998, 8.201, 18.508], [2.651, 1.222, 23.651], [0.904, 3.991, 21.908], [6.158, 6.474, 23.66], [5.788, 9.142, 18.42], [9.243, 8.932, 16.514], [4.4, 3.987, 21.898], [7.903, 2.518, 23.29], [9.652, 3.666, 23.722], [4.452, 1.431, 19.633], [4.215, 0.221, 17.908], [0.901, 6.518, 21.712], [2.008, 5.004, 12.69], [5.597, 5.952, 12.271], [9.597, 7.692, 19.904], [2.223, 4.028, 18.343], [5.937, 7.241, 15.62], [2.124, 1.081, 15.165], [7.95, 4.707, 12.526], [6.0, 5.003, 15.602], [6.05, 8.491, 11.884], [0.904, 0.362, 17.824], [4.05, 0.303, 15.494], [0.936, 5.365, 17.921], [7.362, 9.729, 14.012], [10.321, 3.648, 15.626], [3.93, 4.906, 17.8], [3.944, 8.203, 19.049], [9.734, 1.112, 15.236], [7.821, 2.017, 18.918], [2.772, 2.671, 19.543], [2.303, 7.448, 15.098], [10.066, 5.482, 16.334], [2.827, 4.781, 10.945], [6.752, 3.37, 15.953]]}, "structure_after_r2SCAN": {"cell_angstrom": [10.5, 10.5, 29.0], "elements": "Si O O Si O O Si O O O O O O O O O O O Si Si O Si O O O O Si Si O O Si O O Si Si O Si O Si Si O O O O Si Si O O O O O O O Si Si O O O Si Si Si O O Si O O O Si O O O Si O O O O Hf O O O O Hf O O O O Hf O O O O O O Hf O Hf O O Hf O O O O Hf Hf Hf Hf Hf O Hf Hf Hf Hf O Hf Hf Hf O Hf O O O O Hf O Hf O O O O O O O O O O Hf O O Hf O Hf O O Ti O O Ti Bi O O O O O Bi O O O O O O Ti O Ti Ti O Ti", "tags": "00100110100011011001000010011011101100100111100001101101110010010111010111121121111211222212122221221222112121112122112211122111221212221122211211111111111111111111111", "positions_angstrom": [[9.808, 4.388, 6.073], [6.827, 3.411, 7.867], [8.933, 5.625, 14.526], [0.954, 9.727, 6.521], [6.502, 7.398, 5.525], [5.034, 6.75, 9.827], [2.933, 4.479, 9.256], [2.878, 5.903, 8.429], [8.74, 7.558, 9.83], [0.759, 0.532, 5.535], [5.803, 4.938, 6.077], [9.678, 7.114, 7.528], [2.798, 3.934, 13.738], [3.556, 1.758, 11.587], [9.866, 4.404, 7.688], [3.042, 8.36, 9.248], [9.26, 1.595, 12.103], [4.779, 7.23, 7.362], [6.358, 0.833, 6.509], [5.961, 9.462, 12.882], [8.28, 4.0, 5.679], [10.03, 7.358, 5.965], [0.396, 3.266, 5.58], [7.738, 0.859, 7.407], [6.437, 4.441, 10.224], [0.888, 8.255, 5.839], [6.811, 3.658, 6.27], [10.047, 6.965, 10.615], [2.431, 9.894, 11.311], [4.859, 0.7, 7.225], [0.026, 4.187, 9.116], [3.46, 7.544, 11.662], [4.723, 8.915, 13.788], [3.263, 0.778, 7.659], [5.827, 3.37, 9.155], [5.62, 3.153, 12.354], [3.914, 7.117, 8.705], [10.159, 9.804, 7.543], [5.186, 1.798, 11.543], [6.037, 6.415, 6.72], [4.265, 3.652, 8.686], [1.755, 6.398, 13.127], [5.776, 1.971, 10.02], [1.558, 3.708, 8.886], [5.02, 7.15, 11.391], [0.844, 1.93, 6.385], [7.196, 6.24, 7.878], [6.655, 10.052, 5.528], [10.175, 5.834, 5.399], [1.021, 1.497, 10.773], [10.533, 5.578, 9.956], [2.39, 1.992, 6.948], [0.852, 7.916, 10.711], [2.501, 0.892, 10.72], [7.415, 8.677, 5.922], [9.472, 6.661, 12.099], [9.681, 3.148, 10.007], [3.13, 0.878, 9.243], [9.21, 0.554, 8.054], [8.287, 7.394, 8.297], [9.91, 1.677, 10.649], [6.299, 2.237, 5.664], [8.869, 8.301, 5.277], [2.405, 8.39, 10.752], [10.222, 1.77, 7.585], [-0.075, 4.233, 12.795], [5.703, 0.457, 12.256], [6.368, 4.497, 11.838], [7.6, 8.695, 7.564], [9.199, 0.578, 9.669], [2.43, 9.941, 7.189], [9.215, 5.347, 12.977], [2.235, -0.351, 19.67], [2.221, 2.978, 16.319], [5.895, 5.163, 19.652], [5.824, 8.446, 23.375], [7.967, 10.036, 15.592], [5.777, 2.064, 19.172], [2.326, 8.449, 23.377], [9.099, 2.008, 19.532], [0.421, 2.52, 17.912], [3.743, 4.053, 15.537], [3.706, 6.179, 15.179], [4.071, 6.043, 21.372], [2.599, 8.68, 15.85], [5.449, 6.698, 17.43], [4.069, 2.046, 22.949], [9.322, 6.007, 23.334], [0.573, 8.768, 21.564], [2.323, 3.194, 23.386], [7.93, 0.123, 17.639], [5.82, 0.753, 23.32], [4.822, 2.32, 15.889], [2.323, 9.883, 21.843], [0.565, 0.798, 21.364], [5.825, 9.884, 21.847], [4.069, 0.793, 21.363], [7.534, 2.854, 17.334], [9.324, 9.887, 21.85], [9.324, 8.451, 23.381], [9.31, 4.83, 19.738], [4.074, 8.766, 21.558], [7.573, 0.797, 21.367], [4.074, 7.3, 22.953], [0.44, 1.079, 19.33], [9.184, 8.781, 18.263], [0.57, 2.045, 22.954], [0.664, 1.581, 16.084], [5.818, 3.194, 23.376], [0.36, 6.08, 19.311], [7.734, 6.02, 19.171], [9.108, 2.47, 13.848], [7.576, 7.3, 22.954], [7.29, 8.008, 18.61], [5.821, 4.634, 21.852], [2.322, 4.635, 21.859], [4.142, 5.852, 19.017], [7.299, 2.2, 14.495], [0.574, 7.302, 22.958], [9.321, 0.755, 23.324], [8.616, 5.735, 17.274], [9.66, 10.013, 19.708], [0.818, 6.386, 15.614], [9.323, 4.637, 21.86], [7.576, 6.046, 21.371], [2.173, 9.075, 17.927], [5.535, 9.923, 19.689], [6.095, 9.185, 16.223], [7.574, 3.52, 21.566], [7.577, 8.768, 21.561], [2.271, 5.045, 19.648], [2.323, 6.006, 23.33], [0.686, 7.808, 18.214], [2.319, 0.752, 23.314], [0.572, 3.521, 21.572], [5.826, 6.004, 23.324], [5.496, 8.743, 18.084], [9.048, 8.637, 16.213], [4.068, 3.517, 21.561], [7.571, 2.048, 22.953], [9.32, 3.196, 23.386], [4.175, 1.001, 19.322], [3.938, -0.182, 17.582], [0.569, 6.048, 21.376], [1.853, 4.743, 12.509], [5.563, 5.861, 12.264], [9.282, 7.292, 19.653], [1.957, 3.624, 18.092], [5.825, 6.887, 15.354], [1.932, 0.744, 14.869], [7.874, 4.488, 12.488], [5.809, 4.638, 15.394], [6.028, 8.384, 11.648], [0.693, 0.011, 17.488], [3.864, 0.008, 15.23], [0.668, 4.978, 17.633], [7.31, 9.532, 13.758], [10.11, 3.375, 15.419], [3.631, 4.589, 17.538], [3.626, 7.797, 18.702], [9.534, 0.866, 14.983], [7.582, 1.633, 18.757], [2.513, 2.25, 19.248], [2.163, 7.125, 14.837], [9.897, 5.184, 16.145], [2.841, 4.685, 10.878], [6.487, 3.018, 15.892]]}, "run_times": ["melt and quench of 2 cells with the learned potential PET-MAD, 64 runs (167 atoms): 2,158 to 6,281 s each on 4 vCPUs (AMD EPYC, Intel Xeon).", "r²SCAN relaxation, 128 runs (167 atoms): 103 to 1,185 s each on 16 vCPUs (AMD EPYC, Intel Xeon).", "HSE06 single point, 4 runs (167 atoms): 488 to 725 s each on 16 vCPUs (AMD EPYC, Intel Xeon)."]}